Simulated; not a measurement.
{"formula": "TlPbI3", "space_group": "Cmcm", "property": "Seebeck coefficient against doping and temperature", "of": {"carriers": "holes"}, "method": {"name": "Boltzmann equation at a constant relaxation time, on HSE06's bands with spin–orbit coupling, as our own script fitted them to its levels and r²SCAN's", "program": "The DFT code and BoltzTraP2 26.3.1", "known_error": "In our only tests with gaps over 1 eV in r²SCAN, on three oxides and TiCoSb, whose gaps reach 2.2 eV, it fell short of all 14 measured coefficients, typically by a third. Our checks add no k-points between the lines that a note describes, so a value can occasionally be off by several times what they show, above all where many bands cross near an edge, as in a supercell."}, "notes": ["Each mass is that of one parabolic band with as many holes and the same conductivity or Seebeck coefficient.", "The values without an axis are for grains of all orientations side by side.", "While one sign of carrier conducts, the coefficient depends on how the relaxation time changes with energy, and not on its length. The second set of values has scattering in proportion to the density of states, which in doped crystals missed measurements by more, nearly always falling short, and sometimes had the wrong sign.", "The highest power factor is sought among the dopings of 10¹⁷ to 10²¹ per cm³ that give the coefficient the carriers' own sign, and leave the Fermi level within 0.5 eV of the gap.", "Doping only moves the Fermi level in the static crystal's bands, which is crude at 10²¹ per cm³. Phonon drag and polarons are left out, and whether the crystal can be so doped or so heated isn't calculated.", "The remaining notes are on the crystal's structure and ground state.", "Without spin–orbit coupling, the gap in r²SCAN+rVV10 of a halide of Tl or Pb is typically about 10% too narrow.", "With spin–orbit coupling a gap in r²SCAN+rVV10 is usually too narrow, so it needn't be nearer the real one than the gap without."], "structure": {"cell": {"a": 4.617, "b": 14.915, "c": 11.796}, "sites": [["Tl", "4c", 0, 0.2473, 0.25], ["Pb", "4a", 0, 0, 0], ["I", "4c", 0, 0.919, 0.25], ["I", "8f", 0, 0.356, 0.5583]], "relaxed_in": "r²SCAN+rVV10", "starting_structure": "a measured one from the Crystallography Open Database"}, "values": {"net_doping_per_cm3": [1e+18, 1e+19, 1e+20, 1e+21], "seebeck_coefficient_microvolt_per_K": {"300 K": [543, 350, 181, 48], "600 K": [655, 457, 264, 93], "900 K": [708, 510, 313, 130]}, "seebeck_coefficient_with_scattering_by_density_of_states_microvolt_per_K": {"300 K": [419, 228, 81, 16], "600 K": [558, 361, 177, 37], "900 K": [629, 431, 238, 68]}, "seebeck_coefficient_by_axis_microvolt_per_K": {"a": {"300 K": [526, 333, 165, 53], "600 K": [648, 450, 259, 101], "900 K": [713, 515, 320, 145]}, "b": {"300 K": [525, 331, 162, 73], "600 K": [657, 460, 271, 124], "900 K": [728, 530, 336, 162]}, "c": {"300 K": [560, 366, 195, 39], "600 K": [657, 459, 264, 79], "900 K": [699, 500, 303, 110]}}, "conductivity_over_relaxation_time_1e18_per_ohm_m_s": {"300 K": [0.032, 0.31, 2.8, 17], "600 K": [0.021, 0.21, 2.0, 14], "900 K": [0.015, 0.15, 1.5, 11]}, "conductivity_over_relaxation_time_by_axis_1e18_per_ohm_m_s": {"a": {"300 K": [0.029, 0.28, 2.3, 13], "600 K": [0.017, 0.17, 1.6, 11], "900 K": [0.013, 0.12, 1.2, 9.4]}, "b": {"300 K": [0.018, 0.17, 1.4, 7.7], "600 K": [0.011, 0.11, 1.0, 7.6], "900 K": [0.0083, 0.083, 0.81, 6.8]}, "c": {"300 K": [0.049, 0.49, 4.5, 30], "600 K": [0.036, 0.36, 3.4, 24], "900 K": [0.026, 0.26, 2.5, 18]}}, "undoped_seebeck_coefficient_microvolt_per_K": {"900 K": -684}, "undoped_seebeck_coefficient_with_scattering_by_density_of_states_microvolt_per_K": {"900 K": -1071}, "undoped_seebeck_coefficient_by_axis_microvolt_per_K": {"a": {"900 K": -895}, "b": {"900 K": -738}, "c": {"900 K": -350}}, "undoped_conductivity_over_relaxation_time_1e18_per_ohm_m_s": {"900 K": 2.7e-05}, "undoped_conductivity_over_relaxation_time_by_axis_1e18_per_ohm_m_s": {"a": {"900 K": 3.7e-05}, "b": {"900 K": 1.6e-05}, "c": {"900 K": 2.6e-05}}, "undoped_carriers_of_each_sign_per_cm3": {"900 K": 340000000000000.0}, "fermi_level_below_the_valence_band_top_eV": {"300 K": [-0.09, -0.02, 0.05, 0.17], "600 K": [-0.26, -0.14, -0.01, 0.15], "900 K": [-0.46, -0.28, -0.1, 0.12]}, "conductivity_mass_in_electron_masses": {"300 K": [0.88, 0.9, 1.0, 1.7], "600 K": [1.3, 1.3, 1.4, 2.0], "900 K": [1.8, 1.8, 1.9, 2.5]}, "seebeck_mass_in_electron_masses": {"300 K": [1.5, 1.5, 1.7, 1.6], "600 K": [1.7, 1.7, 1.8, 1.6], "900 K": [1.8, 1.8, 1.8, 1.7]}, "highest_power_factor_over_relaxation_time_1e10_W_per_m_K2_s": {"300 K": 9.5, "600 K": 17, "900 K": 22}, "doping_at_that_power_factor_per_cm3": {"300 K": 2e+20, "600 K": 3e+20, "900 K": 5e+20}, "seebeck_coefficient_at_that_power_factor_microvolt_per_K": {"300 K": 143, "600 K": 174, "900 K": 182}, "gap_of_these_bands_eV": 1.97}, "ground_state": {"method": "r²SCAN+rVV10", "program": "dft", "energy_above_hull_meV_per_atom": 0, "magnetic_order": "none"}, "notes_on_the_results": {"notes": ["The bands are r²SCAN's, corrected by a fit to HSE06's own levels at 36 k-points. Near the edges the fit misses a point that is left out of it by about 2 meV, on average.", "The bands have a gap of 1.97 eV, against a gap of 1.67 eV in r²SCAN with spin–orbit coupling.", "Within 0.3 eV of their top, the valence bands have maxima at the zone-boundary point k = (0, 1, 0) (one valley), at a point near k = (0.21, 0, 0) (2 valleys, 0.03 eV lower), at the zone-boundary point k = (0.5, 0.5, 0) (2 valleys, 0.19 eV lower), at the zone-boundary point k = (0, 1, 0) (one valley, 0.29 eV lower) and further off at other points. Here k is in the reciprocal axes of the conventional cell. Valleys with a barrier of under 15 meV between them count as one. Where two bands cross, the interpolation can make the crossing look like a valley.", "The sums count the calculated bands' states within 1.2 eV of the band edges, with BoltzTraP2's limit on the Fermi function's argument (fd._FD_XMAX) set to 60. For the second set, our script finds the mean squared velocity at each energy in bins of 0.005 meV, on up to eight randomly shifted k-meshes.", "BoltzTraP2 interpolated the bands from 711 k-points that symmetry leaves distinct, and misses further points near the edges by about 1 meV. The crystal's lattice planes lie up to 11.8 Å apart, so each k-point near a band edge was put on a line of 16 across the zone, at right angles to those planes. As a check, the sums were repeated with lines of half as many, and with a Fourier series that is smoother from one line to the next, each time with other random shifts. That changes the given tables of Seebeck coefficients and conductivities by 1% or less, with a coefficient's size taken as at least 86 μV/K and at most 500.", "The undoped values hang on the gap, and the coefficient above all on the assumption that electrons and holes have the same relaxation time. At 900 K they hold only for a perfect crystal, since a real one's defects can outnumber so few carriers. At 300 and 600 K so few carriers cross the gap that they aren't given.", "The remaining notes are on the crystal's structure and ground state.", "An estimate puts this formula's other structure higher. It rests on a stored DFT result in the DFT code's r²SCAN, shifted by a fit to the scale of the DFT code's r²SCAN+rVV10. Only the shift depends on a structure that a learned potential relaxed."]}, "run_times": {"this_property": ["r²SCAN single point, 2 runs (10 atoms): 16 s (24 k-points) and 33 s (96 k-points) on 4 vCPUs (AMD EPYC).", "r²SCAN single point with band energies, 2 runs (10 atoms, 24 k-points): 17 s (bands at 4 k-points) and 40 s (bands at 49 k-points) on 4 vCPUs (AMD EPYC).", "r²SCAN+SOC single point with band energies, 7 runs (10 atoms, 24 k-points): from 13 s (bands at 6 k-points) to 79 s (bands at 49 k-points) on 16 vCPUs, summing to 4.0 min.", "Gaussian-process model of a hybrid's correction to the bands, 3 runs: 2 s each on 4 vCPUs (AMD EPYC), summing to 6 s.", "HSE06+SOC single point with band energies, 3 runs (10 atoms, 12 k-points, light settings): from 78 s (bands at 9 k-points) to 2.3 min (bands at 12 k-points) on 32 vCPUs (Intel Xeon), summing to 5.1 min.", "r²SCAN+SOC single point with band energies, 6 runs (10 atoms, 24 k-points): from 86 s (bands at 92 k-points) to 3.0 min (bands at 91 k-points) on 16 vCPUs (Intel Xeon), summing to 14 min.", "BoltzTraP2, band interpolation and Boltzmann transport, 3 runs (10 atoms, 10 bands): from 17 s (381 irreducible k-points) to 20 s (711 irreducible k-points) on 4 vCPUs (Intel Xeon), summing to 55 s.", "BoltzTraP2, band interpolation and search for valleys (10 atoms, 10 bands, 169 irreducible k-points): 4 s on 4 vCPUs (Intel Xeon).", "Together these used 7.6 vCPU-hours."]}}